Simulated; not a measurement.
{"formula": "NiPdO3", "space_group": "Imm2", "property": "band gap", "method": {"name": "HSE06, without phonons or spin–orbit coupling", "program": "dft", "known_error": "In our tests on 44 magnetic insulators of 3d metals, HSE06 missed the measured gap, mostly an edge of absorption, by 0.7 eV on average, and was usually too wide."}, "notes": ["Whether the gap is direct is judged in the zone of the magnetic cell, which is twice as large as the crystal's primitive cell and folds its bands.", "HSE06 can hold up moments and open a false gap in a compound that is really a metal, as many with one d electron or a mixed valence are.", "The remaining notes are on the crystal's structure and ground state.", "r²SCAN+U can choose the wrong magnetic order, or give one to a crystal that really has none."], "caution": "The crystal's structure or ground state is in some doubt; see the notes after the results.", "structure": {"cell": {"a": 2.988, "b": 3.971, "c": 9.248}, "sites": [["Ni", "2a", 0, 0, 0], ["Pd", "2a", 0, 0, 0.309], ["O", "2b", 0, 0.5, 0.3548], ["O", "2b", 0, 0.5, 0.6619], ["O", "2b", 0, 0.5, 0.9554]], "relaxed_in": "r²SCAN+U (U = 2.4 eV on Ni)", "starting_structure": "a calculated one from the Alexandria database"}, "values": {"band_gap_eV": 0.9, "gap_type": "indirect", "least_direct_gap_eV": 1.14, "sizes_of_the_largest_moments_within_atomic_spheres_μB": {"Ni": 1.66}}, "ground_state": {"method": "r²SCAN+U", "program": "dft", "energy_above_hull_meV_per_atom": 123, "band_gap_eV": 0.0, "magnetic_order": "antiferromagnetic"}, "notes_on_the_results": {"notes": ["The structure was relaxed as a metal's, since r²SCAN+U leaves it no gap.", "The remaining notes are on the crystal's structure and ground state.", "The crystal lies 123 meV per atom above another structure of this formula, one built by analogy with a form of NiVO₃, in space group R-3.", "The crystal comes out as a metal with its U, which suits insulators: a U favours moments, and an order of charges or orbitals that would open a gap can be missed."]}, "run_times": {"this_property": ["HSE06 single point with band energies, 3 runs (10 atoms, 135 k-points, spin-polarised): from 40 s (bands at 10 k-points) to 61 s (bands at 5 k-points) on 16 vCPUs, summing to 2.6 min.", "PBEsol+U single point, 2 runs (10 atoms, 3×3×3 k-mesh, spin-polarised): 8 to 9 s each on 4 vCPUs (Intel Xeon).", "PBEsol+U search for the lowest filling of the orbitals (10 atoms, 3×3×3 k-mesh, spin-polarised, light settings): 26 s on 4 vCPUs (Intel Xeon).", "Together these used 45 vCPU-minutes."]}}